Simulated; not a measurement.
{"formula": "Pd7P", "space_group": "Aea2", "property": "plasma frequency and Fermi velocity", "method": {"name": "r²SCAN", "program": "The DFT code and BoltzTraP2 26.3.1", "known_error": "In our tests on 28 metals, its plasma frequencies missed the measured ones by 13% in the median and were mostly too high, most of all in the magnets Fe and FeSn, at 1.7 and 2.6 times the measured."}, "notes": ["BoltzTraP2 interpolated the bands from 1040 irreducible k-points. The sums over the Fermi surface are at 300 K, without spin–orbit coupling. The plasma frequency is Drude's, unscreened. All electrons are taken to have one mean free path λ, which isn't calculated. Correlations that make electrons heavier are left out."], "structure": {"cell": {"a": 9.057, "b": 9.77, "c": 5.387}, "sites": [["Pd", "4a", 0, 0, 0], ["Pd", "8b", 0.0447, 0.2342, 0.2635], ["Pd", "8b", 0.1914, 0.1095, 0.6488], ["Pd", "8b", 0.2156, 0.3691, 0.9098], ["P", "4a", 0, 0, 0.4257]], "relaxed_in": "r²SCAN", "starting_structure": "a calculated one from the Open Quantum Materials Database"}, "values": {"plasma_frequency_eV": 2.69, "rms_fermi_velocity_1e5_m_per_s": 2.78, "resistivity_times_mean_free_path_1e-16_ohm_m2": 21.1, "lowest_plasma_frequency_eV": 2.04, "highest_plasma_frequency_eV": 3.0, "resistivity_times_mean_free_path_along_best_axis_1e-16_ohm_m2": 17.2, "resistivity_times_mean_free_path_along_worst_axis_1e-16_ohm_m2": 32.8}, "ground_state": {"method": "r²SCAN", "program": "dft", "energy_above_hull_meV_per_atom": 64, "magnetic_order": "none"}, "notes_on_the_results": {"notes": ["The plasma frequency is 3.00 eV along b, 2.92 along c and 2.04 along a, with a root mean square of 2.69. On their own k-mesh, these sums have 0.53 states per eV and atom at the Fermi level.", "The resistivity times λ is 17.2 × 10⁻¹⁶ Ω m² along b, 18.5 along c and 32.8 along a, with a harmonic mean of 21.1."]}, "run_times": {"this_property": ["r²SCAN single point with band energies, 8 runs (16 atoms, 180 k-points): from 31 s (bands at 65 k-points) to 2.2 min (bands at 520 k-points) on 16 vCPUs (Intel Xeon), summing to 11 min.", "BoltzTraP2, band interpolation and Boltzmann transport, 4 runs (16 atoms): from 4 s (10 bands, 65 irreducible k-points) to 8 s (11 bands, 1,040 irreducible k-points) on 4 vCPUs (AMD EPYC), summing to 26 s.", "Together these used 3.0 vCPU-hours."]}}